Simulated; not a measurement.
{"formula": "SrAgTeBr", "space_group": "R-3m", "property": "spin–orbit splittings at the band edges", "method": {"name": "r²SCAN with spin–orbit coupling", "program": "dft", "known_error": "In our tests on 11 semiconductors with no atom heavier than tellurium, r²SCAN's split-off energies were typically 5% under the measured ones (in Carrier and Wei, arXiv:cond-mat/0403409), while its gaps are usually too narrow, and its spin splittings have had only one test against measurement (Sakano et al., arXiv:1205.3005)."}, "notes": ["The bands, and so the gap, were made self-consistent with spin–orbit coupling, with no atom moved.", "The crystal has an inversion, which with time reversal keeps every level twofold, so no band's spins are split.", "The remaining notes are on the crystal's structure and ground state.", "r²SCAN+rVV10 puts Cu's and Ag's filled d levels too high, so such a compound's gap is typically 0.6 to 1.1 eV too narrow, and can close.", "With spin–orbit coupling a gap in r²SCAN+rVV10 is usually too narrow, so it needn't be nearer the real one than the gap without."], "structure": {"cell": {"a": 4.664, "c": 39.734}, "sites": [["Ag", "6c", 0, 0, 0.1899], ["Sr", "6c", 0, 0, 0.4029], ["Te", "6c", 0, 0, 0.1179], ["Br", "6c", 0, 0, 0.3]], "relaxed_in": "r²SCAN+rVV10", "starting_structure": "a calculated one from the Alexandria database"}, "values": {"r²SCAN_gap_without_the_coupling_eV": 2.14, "r²SCAN_gap_with_the_coupling_eV": 1.94, "valence_top_at": "Γ", "conduction_bottom_at": "Γ", "valence_spin_splitting_meV": 0, "valence_spin_splitting_coefficient_α_eV_Å": 0, "conduction_spin_splitting_meV": 0, "conduction_spin_splitting_coefficient_α_eV_Å": 0}, "ground_state": {"method": "r²SCAN+rVV10", "program": "dft", "energy_above_hull_meV_per_atom": 37, "magnetic_order": "none"}, "notes_on_the_results": {"notes": ["Without the coupling, neither edge is a threefold level that lies clear of the other bands, so no split-off energy is given."]}, "run_times": {"this_property": ["r²SCAN single point, 2 runs (8 atoms): 4 s (49 k-points) and 7 s (169 k-points) on 4 vCPUs (AMD EPYC).", "r²SCAN single point with band energies, 2 runs (8 atoms, 49 k-points): 5 s (bands at 3 k-points) and 9 s (bands at 48 k-points) on 4 vCPUs (AMD EPYC).", "r²SCAN+SOC single point with band energies (8 atoms, 49 k-points, with a search for the band edges over many further k-points): 9 s on 16 vCPUs (Intel Xeon).", "Together these used 4.1 vCPU-minutes."]}}